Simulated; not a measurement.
{"formula": "VCo3", "space_group": "P6_3/mmc", "property": "relaxed structure and ground state", "method": {"name": "revPBE", "program": "dft", "in_general": "The crystal is relaxed with density functional theory in a plane-wave PAW code, using revPBE, a GGA functional, with spin. DFT starts from a learned potential's guess (PET-MAD or PET-OMat) where that lies near the starting structure, and from the starting structure too where the guess goes far. A few collinear magnetic orders are tried wherever a moment survives, and the relaxation keeps the starting symmetry unless such an order lowers it. All this is at 0 K, for perfectly ordered crystals, without zero-point energy, spin–orbit coupling, a Hubbard U or long-range dispersion forces."}, "caution": "Some of these results are doubtful; see the notes after them.", "values": {"volume_Å3_per_atom": 11.01, "density_g_per_cm3": 8.59, "formation_energy_eV_per_atom": -0.154, "band_gap_eV": 0.0, "magnetic_order": "none"}, "structure": {"cell": {"a": 5.002, "c": 12.192}, "sites": [["V", "2b", 0, 0, 0.25], ["V", "4f", "1/3", "2/3", 0.0891], ["Co", "6h", 0.5045, 0.009, 0.25], ["Co", "12k", 0.1661, 0.3322, 0.5826]], "relaxed_in": "revPBE", "starting_structure": "a calculated one from the Materials Project", "before_relaxation": {"space_group": "P6_3/mmc", "cell": {"a": 4.924, "c": 12.012}, "sites": [["V", "2b", 0, 0, 0.25], ["V", "4f", "1/3", "2/3", 0.089], ["Co", "6h", 0.5047, 0.0094, 0.25], ["Co", "12k", 0.1662, 0.3324, 0.5825]]}}, "notes_on_the_results": {"notes": ["Relaxed VCo₃: space group P6_3/mmc, 24 atoms in the primitive cell, 11.01 Å³ per atom, 8.59 g/cm³", "Neighbours: V1 has 12 Co at 2.50 Å [anticuboctahedron]. V2 has 12 Co (3 at 2.46, 6 at 2.50 and 3 at 2.55 Å) [cuboctahedron]. Co1 has 8 Co (2 at 2.43, 4 at 2.49 and 2 at 2.57 Å) and 4 V (2 at 2.46 and 2 at 2.50 Å) [anticuboctahedron]. Co2 has 8 Co (2 at 2.48, 4 at 2.49 and 2 at 2.51 Å) and 4 V (3 at 2.50 and 1 at 2.55 Å) [cuboctahedron]. The shortest V–V distance is 3.49 Å.", "Formation energy: −0.154 eV per atom, from bcc V (space group Im-3m) and ferromagnetic hcp Co (space group P6_3/mmc).", "Magnetism: undecided, since the lowest states are too close to rank with confidence. One has a net moment of 1.8 μB per formula unit, and the results here are for another, which has no moments.", "This is the lowest state found from ten collinear starts. On the structure relaxed from parallel spins, rougher runs with fewer k-points give the states these energies in meV per V or Co atom, by the share of Co1–V2 pairs that are opposed: no moments, 0; Co opposed to V (all at 2.46 Å) (0.6 μB on V and 0.9 μB on Co), +6.0. With each relaxed and with the full k-points, the best magnetic state is ferrimagnetic, with moments of up to 1.0 μB, and lies 2.5 meV per V or Co atom higher.", "Band gap (revPBE): none, so it is a metal. The density of states at the Fermi level, averaged over about 0.1 eV, is 0.73 per eV per atom."]}, "run_times": {"this_calculation": ["revPBE single point, 10 runs (24 atoms): from 11 s (147 k-points, light settings) to 46 s (147 k-points, spin-polarised, light settings) on 4 vCPUs, summing to 4.4 min.", "revPBE single point, 5 runs (spin-polarised): from 19 s (24 atoms, 147 k-points, light settings) to 81 s (48 atoms, 98 k-points, light settings) on 16 vCPUs, summing to 4.0 min.", "revPBE relaxation, 2 runs (24 atoms, 192 k-points): 14 s (spin-polarised, 5 steps) and 15 s (6 steps) on 16 vCPUs (AMD EPYC).", "revPBE single point (24 atoms, 147 k-points, spin-polarised, light settings): 40 s on 4 vCPUs (AMD EPYC).", "revPBE single point with band energies (24 atoms, 256 k-points, bands at 104 k-points): 17 s on 16 vCPUs (AMD EPYC).", "Together these used 96 vCPU-minutes."]}}